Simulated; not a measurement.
{"property": "how strain changes a hop's barrier", "host": "wurtzite AlN", "formula": "AlN", "defect": "Y on a site of Al paired with a vacancy of Al", "symbol": "Y_Al–v_Al", "method": "Plane-wave PAW DFT, in a supercell of 160 sites with one k-point away from Γ, Gaussian smearing of 0.01 eV and no symmetry, at 0 K and without vibrations, dispersion or spin–orbit coupling. The starts are the lowest form and the highest saddle of the lowest path for long-range travel that a search with elastic bands had found in r²SCAN, without strain and with an older build. That path keeps the vacancy within 4.4 Å of the guest. r²SCAN relaxed the atoms to 0.005 eV/Å without strain, and to 0.01 at each strain of the series. The saddle, to twice those forces, came from a minimum-mode search that tested its curvature and order once but not its ends, and was mostly followed by relaxations across that mode and our own Newton steps along it. HSE06 and PBEsol each moved the atoms again, without strain. Each method has its own lattice and elastic constants, and its cutoff's middle is 570 eV in r²SCAN, 510 eV in HSE06 and 510 eV in PBEsol. Each relaxed cell was searched for lower electronic states. A strained one starts from the unstrained structure and magnetic order, so another form may come lower under strain. Dipoles come from the stress less the perfect supercell's, averaged over the defect's own symmetry. Charged formation energies have Kumagai and Oba's correction, with r²SCAN's static permittivity and its slope in the strain. Their dipoles take the band edge's own slope, in place of the program's estimated offset. A barrier is a plain difference of energies.", "known_error": "This kind missed its check against measurements. The main methods missed five measured migration volumes, all small, by 93% of their mean size on average. Only one was in a host with a gap, germanium, where r²SCAN has the right sign but over twice the size. No saddle's anisotropy was checked. A migration volume can depend on the supercell's size, mostly in oxides and Ge. In r²SCAN a larger supercell changed 13 of 77 migration volumes by over 10% and 0.5 Å³, with a median of 19% among those. Ten of them were among the 32 in oxides, and two among the five in Ge.", "definitions": "Strain and stress are positive in tension. The conventional cell's a lies along x and its b in the plane of x and y, and tensors are listed as xx, yy, zz, yz, xz and xy. The elastic dipole is minus the formation energy's slope in the strain, with the atoms' chemical potentials fixed. The relaxation volume is that energy's slope in the pressure, where 1 Å³ is 6.24 meV/GPa. It's the crystal's change of volume at a fixed number of sites. An atom's listed neighbours are only its nearest, and may leave out bonds that are over about a tenth longer. So these volumes and the series leave out the new site that a vacancy's atom may take elsewhere, which its formation volume and enthalpy would include. A charged defect's values depend on where its electrons go, and have the Fermi level tied to the valence band's top unless they name the conduction band. Where a strain splits either edge, dipoles and slopes take its mean. The barrier is the saddle's energy over the lowest form's, which needn't lie beside it, and leaves out the defect's formation. The migration dipole is the saddle's less the mean over the lowest form's orientations, and a positive migration volume means that pressure raises the barrier. Under biaxial strain the crystal is a film on the named plane with a free face, and under uniaxial stress a bar along the named direction with free sides, both by linear elasticity. Slopes are for the printed orientation under each equivalent plane or direction. The series takes at each sign the one that lowers the energy most, as if the defect could turn, and does so for the form and the saddle separately, so it gives the easiest copy of this hop, which needn't be enough for long-range travel. The barrier's slopes hold only while a strain splits the lowest form's orientations by less than kT.", "notes": ["Another form lay within 0.15 eV of the lowest, and could fall below it under strain.", "This charge needn't be the stable one at a given Fermi level.", "The series changes the barrier by more than the margin at which the search met another path's top. No such rival was strained, so at the larger strains this needn't be the barrier to travel.", "Without strain, one such path runs only within one plane, or any equivalent one, and the search found none as low that spreads further."], "host_crystal": {"space_group": "P6_3mc", "a_b_c_Å": {"r²SCAN": [3.107, 3.107, 4.979], "HSE06": [3.105, 3.105, 4.968], "PBEsol": [3.113, 3.113, 4.982]}, "volume_per_atom_Å3": {"r²SCAN": 10.41, "HSE06": 10.37, "PBEsol": 10.45}, "bulk_modulus_GPa": {"r²SCAN": 210, "HSE06": 212, "PBEsol": 200}, "elastic_constants_in_r²SCAN_GPa": {"C11": 407, "C12": 137, "C13": 105, "C33": 383, "C44": 123, "C66": 135}, "band_gap_eV": {"r²SCAN": 4.91, "HSE06": 5.62, "PBEsol": 4.11}, "gap_under_pressure_meV_per_GPa": {"r²SCAN": 42.1, "HSE06": 43.7, "PBEsol": 41.2}}, "lowest_form": {"charge": -3, "net_spin_μB": 0, "structure_in_r²SCAN": {"point_group_within_0.1_Å": "m", "in_words": "One Y has 3 N at 2.07 to 2.20 Å, 2 N at 2.46 to 2.48 Å and 2 Al at 2.87 Å, and lies 0.56 Å from a site of Al, which in the perfect crystal has 4 neighbours at a mean 1.89 Å. A site of Al, which in the perfect crystal has 4 neighbours at a mean 1.89 Å, is empty, with 3 N at 2.05 to 2.11 Å and 1 N at 2.56 Å from its middle. The host's other largest moves are N by 0.74 Å, Al by 0.35 Å, N by 0.33 Å and N by 0.31 Å.", "nearest_atoms_Å": ["Y -0.70 0.41 0.98", "N 2.39 0.59 -1.58", "N 1.02 -0.60 1.55", "N 0.69 -2.40 -1.58", "N -1.08 0.62 -1.46", "N -2.65 -0.57 0.82", "N -0.84 2.60 0.82", "N -0.88 0.51 3.43", "Al -2.53 -0.44 -1.05", "Al -0.90 2.42 -1.05", "Al 0.74 -0.44 3.65"]}, "Bader_charges_and_volumes_in_r²SCAN": "Y +2.00 e and 12.9 Å³; the perfect host's Al +2.50 e and 3.7 Å³; the perfect host's N -2.50 e and 17.1 Å³", "elastic_dipole_eV": {"r²SCAN": [41.4, 42.6, -10.8, -3.1, 5.4, 1.1], "HSE06": [41.8, 43.1, -10.0, -3.1, 5.3, 1.1], "PBEsol": [38.5, 39.7, -12.1, -2.7, 4.7, 1.1]}, "relaxation_volume_Å3": {"r²SCAN": 17.0, "HSE06": 17.2, "PBEsol": 15.7}, "relaxation_volume_with_the_Fermi_level_at_the_conduction_band_Å3": {"r²SCAN": -3.3, "HSE06": -3.8, "PBEsol": -4.1}}, "saddle": {"charge": -3, "net_spin_μB": 0, "structure_in_r²SCAN": {"point_group_within_0.1_Å": "1", "in_words": "One Y has 4 N at 2.13 to 2.21 Å, 1 N at 2.87 Å and 2 Al at 2.98 to 3.04 Å, and lies on a site of Al, which in the perfect crystal has 4 neighbours at a mean 1.89 Å. One Al lies between the sites, with 1 N at 1.74 Å and 1 N at 2.05 Å. A site of Al, which in the perfect crystal has 4 neighbours at a mean 1.89 Å, is empty, with 4 N at 1.82 to 2.12 Å from its middle. A site of Al, which in the perfect crystal has 4 neighbours at a mean 1.89 Å, is empty, with 4 N at 1.95 to 2.08 Å from its middle. The host's other largest moves are N by 0.31 Å and N by 0.31 Å.", "nearest_atoms_Å": ["Al 0.33 0.12 -0.40", "Y -1.68 -0.34 1.75", "N 1.63 -0.43 -1.42", "N 0.15 -1.22 1.14", "N -1.65 -0.19 -1.12", "N -0.20 2.30 -1.25", "N 1.34 1.35 1.32", "N 3.17 2.44 -1.29", "N -0.09 -3.26 -1.32", "N -3.46 -1.39 1.12", "N -1.71 1.75 1.17", "N -1.66 -0.34 3.96", "Al -3.20 -1.25 -0.72"]}, "Bader_charges_and_volumes_in_r²SCAN": "Y +1.94 e and 12.6 Å³; Al +2.47 e and 4.2 Å³", "elastic_dipole_eV": {"r²SCAN": [40.0, 29.7, 0.4, 1.2, -2.0, -6.7], "HSE06": [40.5, 30.1, 1.1, 1.2, -2.0, -6.6], "PBEsol": [37.2, 27.6, -1.3, 1.1, -1.7, -6.1]}, "relaxation_volume_Å3": {"r²SCAN": 16.7, "HSE06": 17.0, "PBEsol": 15.7}, "relaxation_volume_with_the_Fermi_level_at_the_conduction_band_Å3": {"r²SCAN": -3.5, "HSE06": -4.0, "PBEsol": -4.1}}, "hop": {"largest_moves_between_its_ends": "Al by (-1.4, -2.7, 0.0) Å", "barrier_eV": {"r²SCAN": 2.85, "HSE06": 2.9, "PBEsol": 2.64}, "migration_dipole_eV": {"r²SCAN": [-2.0, -12.3, 11.2, 1.2, -2.0, -6.7], "HSE06": [-1.9, -12.3, 11.1, 1.2, -2.0, -6.6], "PBEsol": [-1.9, -11.5, 10.8, 1.1, -1.7, -6.1]}, "migration_volume_Å3": {"r²SCAN": -0.2, "HSE06": -0.2, "PBEsol": 0.0}, "slopes_of_the_barrier": {"meV_per_%_of_biaxial_strain": {"(0 0 1)": {"r²SCAN": 205, "HSE06": 206, "PBEsol": 199}}, "meV_per_%_of_strain_under_uniaxial_stress": {"[1 0 0]": {"r²SCAN": 7, "HSE06": 6, "PBEsol": 8}, "[1 1 0]": {"r²SCAN": 180, "HSE06": 180, "PBEsol": 170}, "[0 1 0]": {"r²SCAN": 32, "HSE06": 33, "PBEsol": 32}}}, "classical_rates_with_an_assumed_prefactor_of_1e13_per_s": {"at_400_°C": {"log10_of_hops_per_s": {"r²SCAN": -8.4, "HSE06": -8.7, "PBEsol": -6.7}, "factor_at_1_GPa_of_pressure": {"r²SCAN": 1.0, "HSE06": 1.0, "PBEsol": 1.0}, "range_of_the_methods_in_decades": 2.0}, "at_1000_°C": {"log10_of_hops_per_s": {"r²SCAN": 1.7, "HSE06": 1.5, "PBEsol": 2.6}, "factor_at_1_GPa_of_pressure": {"r²SCAN": 1.0, "HSE06": 1.0, "PBEsol": 1.0}, "range_of_the_methods_in_decades": 1.0}}}, "agreement_of_the_methods": "Each of the defect's volumes and slopes has 3 methods. Of the 7 that aren't close to zero, they agree on every sign, and their range is a median 8% of the largest size.", "series_in_r²SCAN": {"hydrostatic_pressure": {"volume_change_%": [-1.5, 0.0, 1.5], "pressure_GPa": [3.24, 0.0, -3.05], "lowest_form": {"mean_distance_from_Y_to_its_3_nearest_N_Å": [2.148, 2.155, 2.162], "mean_distance_from_an_empty_site_of_Al_to_its_neighbours_Å": [2.176, 2.199, 2.222]}, "saddle": {"mean_distance_from_Y_to_its_4_nearest_N_Å": [2.155, 2.164, 2.173], "mean_distance_from_an_empty_site_of_Al_to_its_neighbours_less_any_that_has_left_its_site_Å": [1.978, 1.995, 2.014]}, "barrier_eV": [2.852, 2.855, 2.859]}, "biaxial_strain_on_(0 0 1)": {"strain_%": [-2.0, -1.0, 0.0, 1.0, 2.0], "stress_GPa": [-10.58, -5.08, 0.0, 4.68, 8.97], "volume_change_per_unit_strain": 1.45, "lowest_form": {"mean_distance_from_Y_to_its_3_nearest_N_Å": [2.132, 2.143, 2.155, 2.169, 2.183], "mean_distance_from_an_empty_site_of_Al_to_its_neighbours_Å": [2.158, 2.177, 2.199, 2.223, 2.247]}, "saddle": {"mean_distance_from_Y_to_its_4_nearest_N_Å": [2.146, 2.154, 2.164, 2.174, 2.186], "mean_distance_from_an_empty_site_of_Al_to_its_neighbours_less_any_that_has_left_its_site_Å": [1.955, 1.975, 1.995, 2.016, 2.038]}, "barrier_eV": [2.391, 2.636, 2.855, 3.046, 3.211]}, "uniaxial_stress_along_[1 0 0]_unless_another_is_named": {"strain_%": [-1.0, 0.0, 1.0], "stress_GPa": [-3.56, 0.0, 3.39], "volume_change_per_unit_strain": 0.52, "lowest_form": {"direction": ["[1 0 0]", null, "[1 1 0]"], "mean_distance_from_Y_to_its_3_nearest_N_Å": [2.151, 2.155, 2.16], "mean_distance_from_an_empty_site_of_Al_to_its_neighbours_Å": [2.191, 2.199, 2.207]}, "saddle": {"direction": ["[1 1 0]", null, "[1 0 0]"], "mean_distance_from_Y_to_its_4_nearest_N_Å": [2.161, 2.164, 2.168], "mean_distance_from_an_empty_site_of_Al_to_its_neighbours_less_any_that_has_left_its_site_Å": [1.988, 1.995, 2.002]}, "barrier_eV": [2.681, 2.855, 2.872]}}, "run_times": ["r²SCAN relaxation and search for lower states of the perfect supercell, in the DFT code (160 atoms): 79 s on 8 vCPUs (AMD EPYC).", "r²SCAN relaxation and search for lower states, in the DFT code (159 atoms): 166 s on 8 vCPUs (AMD EPYC).", "r²SCAN relaxations and searches for lower states under strain of the perfect supercell, in the DFT code, 4 runs (160 atoms): 119 to 241 s each on 8 vCPUs (AMD EPYC).", "r²SCAN relaxations and searches for lower states under strain, in the DFT code (159 atoms): 921 s on 8 vCPUs (AMD EPYC).", "r²SCAN saddle search and search for lower states, in the DFT code (159 atoms): 543 s on 8 vCPUs (AMD EPYC).", "r²SCAN saddle searches and searches for lower states under strain, in the DFT code (159 atoms): 1,261 s on 8 vCPUs (AMD EPYC).", "HSE06 relaxation and search for lower states of the perfect supercell, in the DFT code (160 atoms): 27 s on one H200.", "HSE06 relaxation and search for lower states, in the DFT code (159 atoms): 21 s on one H200.", "HSE06 saddle search and search for lower states, in the DFT code (159 atoms): 27 s on one H200.", "PBEsol relaxation and search for lower states of the perfect supercell, in the DFT code (160 atoms): 36 s on 8 vCPUs (AMD EPYC).", "PBEsol relaxation and search for lower states, in the DFT code (159 atoms): 68 s on 8 vCPUs (AMD EPYC).", "PBEsol saddle search and search for lower states, in the DFT code (159 atoms): 95 s on 8 vCPUs (AMD EPYC)."]}